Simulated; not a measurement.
{"formula": "Ba2LaCu2TaO8", "space_group": "P4/mmm", "property": "effective masses", "method": {"name": "r²SCAN without spin–orbit coupling or phonons, as the bare bands' conductivity masses, averaged over each edge's carriers at 300 K", "program": "The DFT code and BoltzTraP2 26.3.1", "known_error": "We have no test on magnets, whose masses depend strongly on the functional."}, "notes": ["A carrier's mass is the harmonic mean over directions.", "The distance to the next band is the least at one k-point, among the states within 0.1 eV of the edge.", "Spin–orbit coupling on its heavy atoms can change the masses markedly.", "The moments are held in their order, which a real crystal may have lost at 300 K. Another order, even of nearly the same energy, can halve or double a heavy mass.", "Values are capped at 50 mₑ. A heavier mass is only rough, and the interpolation's noise can make it far too light.", "The remaining notes are on the crystal's structure and ground state.", "r²SCAN can choose the wrong magnetic order, or give one to a crystal that really has none."], "caution": "Some of these results are doubtful; see the notes after them.", "values": {"electron_mass_mₑ": 0.98, "electron_masses_by_direction_mₑ": {"in the ab plane": 0.68, "along c": 12}, "electron_density_of_states_mass_mₑ": 1.7, "effective_density_of_conduction_states_at_300_K_per_cm3": 5.4e+19, "distance_to_the_next_conduction_band_of_its_spin_eV": 0.02, "hole_mass_mₑ": 0.66, "hole_masses_by_direction_mₑ": {"in the ab plane": 0.44, "along c": "over 50"}, "hole_density_of_states_mass_mₑ": 3.3, "effective_density_of_valence_states_at_300_K_per_cm3": 1.5e+20, "distance_to_the_next_valence_band_of_its_spin_eV": 0.0}, "structure": {"cell": {"a": 3.967, "c": 12.09}, "sites": [["Ba", "2g", 0, 0, 0.3055], ["La", "1a", 0, 0, 0], ["Cu", "2h", 0.5, 0.5, 0.1445], ["Ta", "1d", 0.5, 0.5, 0.5], ["O", "2e", 0, 0.5, 0.5], ["O", "2h", 0.5, 0.5, 0.3376], ["O", "4i", 0, 0.5, 0.1302]], "relaxed_in": "r²SCAN", "starting_structure": "a calculated one from the Materials Project"}, "ground_state": {"method": "r²SCAN", "program": "dft", "energy_above_hull_meV_per_atom": 0, "magnetic_order": "antiferromagnetic"}, "notes_on_the_results": {"notes": ["Holes: 0.44 mₑ in the ab plane and over 110 along c, with a harmonic mean of 0.66. Their density-of-states mass, with all bands and valleys, is 3.29 mₑ. At the edge's own wavevector, the next band of its spin lies 0.02 eV lower. Among the states within 0.1 eV of the edge, that vertical distance falls to zero.", "The gap of these bands, 0.47 eV, is well under HSE06's, 2.65, but HSE06 can overstate the gaps of such compounds, so either may be the nearer.", "The magnetic cell is twice as large as the crystal's primitive cell. That folds the bands, so the next band can be the same one, brought from another wavevector.", "The remaining notes are on the crystal's structure and ground state.", "Without a U, the gap in r²SCAN of a compound with moments on an open d shell can be several times too narrow."]}, "run_times": {"this_property": ["r²SCAN single point with band energies, 7 runs (28 atoms, 100 k-points, spin-polarised): from 22 s (bands at 22 k-points) to 5.0 min (bands at 320 k-points) on 16 vCPUs, summing to 16 min.", "BoltzTraP2, band interpolation and Boltzmann transport (28 atoms, 10 bands, 600 irreducible k-points): 11 s on 4 vCPUs (AMD EPYC).", "Together these used 4.4 vCPU-hours."]}}